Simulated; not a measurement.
{"formula": "Re2O4Cl5", "space_group": "P1", "property": "lattice thermal conductivity", "of": {"temperature_K": 600}, "method": {"name": "the phonons' Boltzmann equation with three-phonon, four-phonon and isotope scattering but none by spins, and wave-like tunnelling between branches, on forces from r²SCAN+rVV10", "program": "The DFT code, phono3py 4.13 and FourPhonon 1.3, with our own scripts for the force constants", "known_error": "In our tests near 300 K, some in PBEsol, crystals that were too anharmonic for this method or had imaginary modes came out at 0.3 to 4 times the measured value."}, "notes": ["The crystal is taken as perfectly ordered, and any mixing of its elements on one kind of site, as in a solid solution, would usually lower the conductivity, and greatly if their masses differ widely.", "The forces are those of the ferromagnetic state that was calculated, at 0 K. Heat that the spins carry is left out, and so is their scattering of phonons. That scattering would lower the lattice's part, above all where the spins are disordered. In our test at 300 K, MnF₂, MnO and MnTe, and NiO and Fe₂O₃ with a U, came out at 0.7 to 1.4 times their measured conductivities, but Cr₂O₃ at 3.4 times.", "An element's sites are numbered in the order in which the structure lists them.", "Wavevectors q are in the reciprocal axes of the conventional cell.", "The values leave out spin–orbit coupling.", "The remaining notes are on the crystal's structure and ground state.", "r²SCAN+rVV10 can choose the wrong magnetic order, or give one to a crystal that really has none."], "caution": "Some of these results are doubtful; see the notes after them.", "structure": {"cell": {"a": 5.776, "b": 5.838, "c": 7.603, "alpha": 70.55, "beta": 80.14, "gamma": 86.19}, "sites": [["Re", "1a", 0, 0, 0], ["Re", "1a", 0.3357, 0.4797, 0.5611], ["O", "1a", 0.0886, 0.5588, 0.4629], ["O", "1a", 0.2623, 0.299, 0.7935], ["O", "1a", 0.4683, 0.7333, 0.5523], ["O", "1a", 0.814, 0.7908, 0.1465], ["Cl", "1a", 0.1292, 0.1473, 0.209], ["Cl", "1a", 0.3409, 0.7778, 0.9923], ["Cl", "1a", 0.5779, 0.2847, 0.4046], ["Cl", "1a", 0.7539, 0.3314, 0.9267], ["Cl", "1a", 0.9595, 0.9533, 0.7173]], "relaxed_in": "r²SCAN+rVV10", "starting_structure": "a calculated one from the Materials Project"}, "values": {"conductivity_W_per_m_K": null}, "ground_state": {"method": "r²SCAN+rVV10", "program": "dft", "energy_above_hull_meV_per_atom": 6, "magnetic_order": "ferromagnetic", "kind_of_order_is_decided_in_this_method": false}, "notes_on_the_results": {"notes": ["The conductivity isn't settled, since at 600 K the calculated widths of its phonons are on average 53.5% of their frequencies, counting none as over 100%, and we trust this perturbation theory only up to 8%. Without four-phonon scattering, whose calculated rates are unsure once they are so high, the mean width would be 13.8%. The fitted force constants give no imaginary phonon.", "Much of the heat would pass by tunnelling between modes, which this method overestimates in a crystal of weakly bound layers, chains or molecules. The solution itself came to 1.15 W/(m K), as a mean over directions. That and the figures below may be far off, and count as no values. In our tests, crystals that were too anharmonic mostly came out at 0.4 to 0.9 times their measured conductivities, but CuI at 4 times. The force constants were fitted to the forces in 296 randomly displaced supercells, with Born charges found by perturbation theory with PBEsol+U, on the crystal as relaxed in that, with a U of 2.5 eV on Re.", "By direction, the solution came to 1.30 W/(m K) along a, 1.15 along b and 0.89 along c, and its principal values are 0.82, 1.06 and 1.56. The lowest lies 32° from c. The lowest isn't settled, since much of it is tunnelling between modes, which this method overestimates across weakly bound layers or chains. The middle principal value, 1.06, may be too high, since 98% of it is tunnelling between modes, which this method overestimates across weakly bound chains or molecules.", "The heat capacity is 1.79 MJ/(m³ K). In displacements as large as classical thermal motion's, the cubic forces are 20% of the harmonic ones. The strongest bonds set that figure, which says little of a loosely held atom. Over all the modes, most of which carry little heat, the phonons' widths are on average 53.5% of their frequencies, and would be 13.8% without four-phonon scattering. Four-phonon collisions make 63% of the scattering of those that carry the heat.", "Half of the heat is carried by phonons below 19 cm⁻¹, and nine tenths below 350, in a spectrum that reaches 1067 and whose widest gap runs from 465 to 931. Half is carried by free paths of over 0.50 nm, in modes that hold 0.54% of the heat capacity. Half is carried by phonons that are faster than 1.3 km/s, and half by those that live longer than 0.37 ps. These medians follow whichever modes still carry the heat, so more scattering can raise them.", "By frequency, in steps of 50 cm⁻¹ from zero, the shares of the heat are 80, 4, 2, 1, 0, 0, 3 and 8%, with 2% above 400. By branch, counted from the lowest at each wavevector, the first 6 carry 31, 21, 22, 3, 3 and 2%, and the other 27 together 18%.", "These are the 8 modes with the largest shares of the heat on this mesh of 847 wavevectors, each with its number of equivalent wavevectors, its frequency, speed and lifetime, and their joint share: branch 1 at q = (0, 0, 1/7), ×2, 3 cm⁻¹, 3.1 km/s, 2.0 ps, 8.2%; branch 1 at q = (0, 1/11, 1/7), ×2, 4 cm⁻¹, 2.9 km/s, 1.7 ps, 5.6%; branch 3 at q = (1/11, 0, 0), ×2, 11 cm⁻¹, 2.2 km/s, 1.4 ps, 2.3%; branch 3 at q = (0, 0, 1/7), ×2, 15 cm⁻¹, 2.1 km/s, 1.3 ps, 2.3%; branch 3 at q = (0, 1/11, 0), ×2, 14 cm⁻¹, 2.4 km/s, 0.99 ps, 1.9%; branch 2 at q = (0, 1/11, 0), ×2, 6 cm⁻¹, 1.3 km/s, 3.3 ps, 1.9%; branch 1 at q = (1/11, 0, 1/7), ×2, 8 cm⁻¹, 1.7 km/s, 1.4 ps, 1.4%; branch 3 at q = (1/11, −1/11, 0), ×2, 15 cm⁻¹, 2.0 km/s, 1.1 ps, 1.3%. The modes nearest Γ also stand for the longer waves that the mesh misses, so their shares, and those of the lowest frequencies, depend on the mesh. The four-phonon rates are sampled at random, so the lifetime and share of a mode that is scattered mostly that way can be far off.", "It would be 6% higher without four-phonon scattering, the same with one isotope of each element, and the same by relaxation times, which treat every collision as resisting the flow. Tunnelling between modes gives 98% of it, or 1.1 W/(m K), which is left out of the shares of the heat above. In grains of 100 nm, whose walls scatter every phonon, it is 1.15 W/(m K), or 100% as much. That includes 1.1 W/(m K) of tunnelling, which was calculated again with the walls' scattering added to the modes' widths. Of the heat in those grains, tunnelling aside, half is carried below 19 cm⁻¹ and nine tenths below 351, and the lowest three branches carry 73%. Tunnelling isn't calculated again for the mean values without four-phonon scattering and with one isotope of each element, but is held at 1.1 W/(m K).", "By the fitted force constants, the lowest optical mode at Γ is 35 cm⁻¹, with 64% of its kinetic energy on Cl (26% on Cl2 and 18% on Cl4), 20% on Re (12% on Re2) and 16% on O; and the lowest mode of the waves that double the cell, at q = (0, 1/2, 0), is 20 cm⁻¹, with 45% of its kinetic energy on Re (42% on Re2), 38% on Cl (10% on Cl4) and 17% on O. Under 40 cm⁻¹ the fit can be off by tens of cm⁻¹, and can hide a weak instability. A mode can be low because its atoms are heavy, so these shares needn't show which atom is held most loosely.", "At 600 K its phonons are strongly damped. Heat then also shifts their frequencies, which is left out, and can change the value by a third or more. The widths and the four-phonon share may be too high, and the conductivity too low, since the crystal has stiff bonds, with phonons up to 1067 cm⁻¹, and where such bonds swing, as in a molecular ion, this method can overstate four-phonon scattering.", "A separate calculation of its harmonic spectrum, by frozen waves, found no imaginary mode at its own wavevectors.", "The remaining notes are on the crystal's structure and ground state.", "The magnetic order is undecided, since the lowest states are too close to rank with confidence.", "The gap depends on the order: in r²SCAN+rVV10 and on the same k-points, another state, with opposed spins and no net moment, has a gap that is 0.06 eV wider.", "Where a spin is spread over several atoms, as here, the gap in r²SCAN+rVV10 was typically about half of HSE06's in our tests."]}, "run_times": {"this_property": ["Drawing of randomly displaced supercells: 2 s on 4 vCPUs (Intel Xeon).", "r²SCAN+rVV10 single point, 300 runs (spin-polarised): from 7 s (33 atoms, 6 k-points) to 38 s (55 atoms, 18 k-points) on 16 vCPUs, summing to 73 min.", "PBEsol+U single point, 4 runs (11 atoms, spin-polarised): from 7 s (3×3×3 k-mesh, light settings) to 16 s (48 k-points) on 4 vCPUs (Intel Xeon), summing to 44 s.", "PBEsol+U search for the lowest filling of the orbitals, 2 runs (11 atoms, spin-polarised, light settings): 6 s (18 k-points) and 7 s (12 k-points) on 4 vCPUs (Intel Xeon).", "PBEsol+U relaxation, 3 runs (11 atoms, spin-polarised): from 8 s (36 k-points, 2 steps) to 24 s (48 k-points, 12 steps) on 16 vCPUs (AMD EPYC), summing to 52 s.", "PBEsol+U single point with band energies, 3 runs (11 atoms, 160 k-points, spin-polarised): from 17 s (bands at 60 k-points) to 27 s (bands at 182 k-points) on 16 vCPUs (AMD EPYC), summing to 61 s.", "PBEsol+U DFPT permittivity and Born charges with their ground state (11 atoms, 72 k-points, further k-points of its own for the field's response, spin-polarised): 31 s on 16 vCPUs (AMD EPYC).", "phono3py and FourPhonon, phonon Boltzmann transport with three-phonon scattering and randomly sampled four-phonon processes, after a fit of force constants to given forces (11 atoms, 847 three-phonon q-points): 15 min on 16 vCPUs (AMD EPYC).", "Together these used 24 vCPU-hours."]}}